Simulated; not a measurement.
{"formula": "C14H14CdN2O5S2", "space_group": "C2/c", "property": "band gap under pressure", "method": {"name": "r²SCAN+rVV10, from cells of slightly less and more volume with the shape and atoms relaxed, at 0 K", "program": "dft", "known_error": "In our tests of r²SCAN on nine mostly stiff crystals without moments, the gap's dE/d ln V was on average 1.0 eV from the measured one and its dE/dP 7 meV per GPa, though a soft crystal's error per GPa can be many times that."}, "notes": ["Its molecules, chains or layers are only weakly bound to one another, so the modulus, and any slope per GPa, is rough.", "The remaining notes are on the crystal's structure and ground state.", "The gap in r²SCAN+rVV10 is typically 20 to 30% too narrow, by our tests."], "values": {"gap_slope_with_pressure_meV_per_GPa": -67.9, "gap_slope_with_log_volume_eV": 1.21, "least_direct_gap_slope_with_log_volume_eV": 1.24, "hydrostatic_bulk_modulus_GPa": 17.8}, "structure": {"cell": {"a": 21.409, "b": 6.562, "c": 15.482, "beta": 133.46}, "sites": [["N", "8f", 0.0626, 0.2132, 0.1743], ["H", "8f", 0.045, 0.2496, 0.8132], ["H", "8f", 0.0616, 0.0961, 0.6505], ["H", "8f", 0.0694, 0.4746, 0.692], ["H", "8f", 0.1466, 0.0735, 0.5945], ["H", "8f", 0.154, 0.4233, 0.64], ["H", "8f", 0.2238, 0.041, 0.442], ["H", "8f", 0.255, 0.3832, 0.6442], ["Cd", "4e", 0, 0.1962, 0.25], ["C", "8f", 0.0838, 0.0495, 0.1471], ["C", "8f", 0.0876, 0.3964, 0.1695], ["C", "8f", 0.1318, 0.0616, 0.1179], ["C", "8f", 0.1354, 0.4239, 0.1404], ["C", "8f", 0.1452, 0.3831, 0.4547], ["C", "8f", 0.1601, 0.2528, 0.1159], ["C", "8f", 0.2296, 0.473, 0.5666], ["O", "4e", 0, 0.8429, 0.25], ["O", "8f", 0.086, 0.4964, 0.3713], ["O", "8f", 0.14, 0.1913, 0.4505], ["S", "8f", 0.2262, 0.2604, 0.088]], "relaxed_in": "r²SCAN+rVV10", "starting_structure": "a measured one from the Crystallography Open Database"}, "ground_state": {"method": "r²SCAN+rVV10", "program": "dft", "energy_above_hull_meV_per_atom": 204, "band_gap_eV": 3.31, "magnetic_order": "none"}, "notes_on_the_results": {"notes": ["With 2% less and more volume (steps of 0.02 in ln V), and the shape and atoms relaxed, the pressure changes by +0.38 and −0.34 GPa, which is a bulk modulus of 17.8 GPa. Each 1% of volume changes a by 0.24%, b by 0.30% and c by 0.17%, and the angles too.", "The r²SCAN+rVV10 gap changes by −26 meV when squeezed and by +22 meV when stretched, so dE/d ln V is 1.21 eV and dE/dP is −67.9 meV per GPa.", "The least direct gap changes by −27 meV when squeezed and by +23 meV when stretched, so its dE/d ln V is 1.24 eV and its dE/dP is −69.8 meV per GPa."]}, "run_times": {"this_property": ["r²SCAN+rVV10 relaxation in a fixed cell, 9 runs (76 atoms, 48 k-points): from 31 s (1 step) to 3.2 min (10 steps) on 16 vCPUs, summing to 16 min.", "r²SCAN+rVV10 single point with band energies, 3 runs (76 atoms, 24 k-points, bands at 14 k-points): 28 to 32 s each on 16 vCPUs (Intel Xeon), summing to 90 s.", "Together these used 4.7 vCPU-hours."]}}